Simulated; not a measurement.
{"material": "Yb on CdS(000-1)", "family": "semiconductors under one contact", "design": {"semiconductor": "CdS", "face": "(000-1)", "contact": "Yb"}, "name": "Yb on CdS(000-1)", "semiconductor": "CdS", "semiconductor_face": "(000-1)", "contact": "Yb", "contact_structure": "fcc", "contact_space_group": "Fm-3m", "spin": "none, so any magnetic order is left out", "terminating_element": null, "segregated_element": null, "method": "Periodic cells of alternating semiconductor and contact, each with two interfaces and its own orientation of the contact, which takes the strain. The learned potential PET-MAD chose each cell's endings and arrangement. Our DFT code then relaxed all but the semiconductor's middle in r²SCAN (PAW, 480 eV). A barrier joins r²SCAN's Fermi level to the bulk's HSE06 band edges through the electrostatic potential in that middle, with spin–orbit coupling in the valence edge. It is the named face's, and the interface energy is the mean of that face's and the opposite one's. The interface energy is against the bulk semiconductor and the strained contact, whose strain energy is r²SCAN's, at the chemical potentials given, which are in the middle of any range that is left free, and against the pure element for any added atoms. What any stress in that crystal adds to their difference is taken out. The comparison with measurements doesn't test that strain energy. The interface energy with no reservoir has each cell at the potentials that favour it least, of those that the two crystals allow. A relaxation has settled once its forces are under 0.12 eV/Å and the next step promises under 0.03 eV, or once they are under 0.35 eV/Å and two steps have gained under 0.03 eV.", "check_against_measurements": {"summary": "The calculated electron barriers were compared with 84 published values, for cleanly laid metals and a few silicides on 16 semiconductors, and their difference between two semiconductors under one contact was 0.42 eV off (root mean square), or 0.38 eV without two partly finished cases. Diamond, SiC, GaN and ZnO were then set aside, as their barriers had been 0.6 to 1.2 eV off in separate checks of changing the contact, and on the other eleven it was 0.30 eV off, against 0.58 eV for predicting none, with barriers that were 0.16 eV too low on average, and nearly 0.4 eV on ZnS, ZnTe and CdTe. The difference between two contacts on one III–V crystal was worse than predicting none, and so was that between two nitrides or other such compounds on Si or Ge. On Ge, counting a later comparison, six of the seven contacts that were calculated under 0.35 eV measure 0.49 to 0.60. The ordered alloys, InAs, GaSb, AlSb, AlP, BP, BAs, BeTe, CdSe, the polar faces of CdS, compound contacts on any of these but Si and Ge, hole barriers, interface energies and the effect of changing the face are unchecked.", "properties": {"electron barrier": {"bar": "missed, with an error in a change of 0.42 eV, against a bar of 0.40 and 1.50 for predicting no change, once two partly finished cases are counted", "least_change_taken_as_resolved": "0.45 eV"}}, "failed": {"a barrier's change between two contacts on one III–V crystal": "an error in a change of 0.22 eV, against a bar of 0.40 and 0.17 for predicting no change", "a barrier's change between two nitrides or other such compounds on Si or Ge": "an error in a change of 0.36 eV, against a bar of 0.40 and 0.26 for predicting no change"}}, "notes": ["on this polar face the barrier is rough, as the potential's slope in the semiconductor's middle is followed in a straight line to the face", "every interface is clean and at 0 K; the search lets the outer 3 to 4 Å of each crystal mix, which for a reactive metal can take up most or all of the contact, as that may be only 11 Å thick", "the search is short and can miss the lowest arrangement, and the barriers have no image lowering or band bending", "the k-mesh is shifted to leave out the zone's centre, so states at a band's very edge aren't sampled; a negative barrier means that the Fermi level lies in the band, and its size is rough", "VASP supplied the band edges' small steps from the k-mesh to the true extrema, and the spin–orbit shift", "the search could add or remove outer atoms, so the element that meets the contact needn't be the one that usually ends this face"], "caution": "Some of these results are doubtful; see the notes after them.", "electron_barrier_eV": 0.13, "hole_barrier_eV": 2.04, "hse06_band_gap_eV": 2.16, "interface_energy_J_per_m2": -5.06, "interface_energy_with_no_reservoir_J_per_m2": -4.05, "values_are": "means over the cells", "cells_without_a_result": 0, "barrier_standard_error_eV": 0.14, "barrier_standard_error_is": "from the 0.14 eV by which such a contact's cells usually scatter", "chemical_potentials_against_the_elements_eV": {"Cd": -0.81, "S": -0.81, "Yb": 0.0}, "cells": [{"contact_face": "(111)", "contact_strains_percent": [-1.8, -1.8], "area_angstrom2": 45.2, "formula": "Cd21S28Yb19", "electron_barrier_eV": 0.13, "hole_barrier_eV": 2.04, "interface_energy_J_per_m2": -5.06, "rough_electron_barrier_at_the_opposite_face_eV": 0.08, "depth_of_the_deepest_atom_whose_bonding_differs_from_the_bulks_angstrom": 4.2, "k_mesh": [4, 4, 1], "largest_force_eV_per_angstrom": 0.094, "relaxation_settled": true, "thickest_mixed_layer_angstrom": 5.0, "contact_atoms": 19, "contact_atoms_over_3.6_angstrom_from_the_semiconductors": 6, "structure_from_the_learned_potential": {"lattice_angstrom": [[6.256, 3.612, 0.0], [-6.256, 3.612, 0.0], [-4.273, 2.773, 43.156]], "species": ["S", "S", "S", "Yb", "Yb", "Yb", "S", "S", "Cd", "Yb", "Cd", "S", "S", "S", "Cd", "Cd", "Cd", "Cd", "S", "S", "S", "Cd", "Cd", "Cd", "S", "S", "S", "Cd", "Cd", "Cd", "S", "S", "S", "Cd", "Cd", "Cd", "S", "S", "S", "Cd", "Cd", "Cd", "S", "S", "S", "Cd", "Cd", "Cd", "S", "S", "Yb", "Yb", "Yb", "S", "S", "S", "Yb", "Yb", "Yb", "Yb", "Yb", "Yb", "Yb", "Yb", "Yb", "Yb", "Yb", "Yb"], "cartesian_positions_angstrom": [[-2.045, 5.679, -14.414], [2.129, 5.638, -14.436], [0.044, 2.083, -14.42], [-4.13, 4.39, -12.822], [0.003, 4.512, -12.679], [4.26, 4.501, -12.717], [-2.05, 3.288, -11.165], [0.043, 6.951, -11.187], [2.186, 3.06, -10.493], [-4.188, 2.561, -9.387], [4.397, 2.265, -8.64], [2.025, 1.387, -8.135], [0.13, 4.616, -8.059], [4.056, 4.684, -8.054], [-0.342, 2.307, -9.143], [-4.17, 4.816, -5.5], [-2.085, 1.204, -5.5], [0.0, 4.816, -5.5], [-2.085, 3.612, -4.666], [0.0, 0.0, -4.666], [2.085, 3.612, -4.666], [-2.085, 3.612, -2.112], [0.0, 0.0, -2.112], [2.085, 3.612, -2.112], [-4.17, 4.816, -1.277], [-2.085, 1.204, -1.277], [0.0, 4.816, -1.277], [-4.17, 4.816, 1.277], [-2.085, 1.204, 1.277], [0.0, 4.816, 1.277], [-2.085, 3.612, 2.112], [0.0, 0.0, 2.112], [2.085, 3.612, 2.112], [-2.085, 3.612, 4.666], [0.0, 0.0, 4.666], [2.085, 3.612, 4.666], [-4.17, 4.816, 5.5], [-2.085, 1.204, 5.5], [0.0, 4.816, 5.5], [-4.18, 4.811, 7.994], [4.164, 4.805, 8.047], [-0.004, 4.814, 8.047], [2.077, 3.601, 8.894], [-2.094, 3.609, 8.887], [-0.001, 7.224, 8.902], [0.552, 0.287, 11.332], [2.116, 2.997, 11.325], [-2.545, 3.88, 11.332], [-0.045, 4.803, 12.348], [4.15, 4.839, 12.349], [-0.085, 2.446, 13.965], [-2.033, 6.074, 13.963], [2.055, 5.93, 13.961], [2.055, 3.59, 15.634], [-0.006, 0.014, 15.637], [-2.133, 3.626, 15.626], [-0.025, 4.814, 17.331], [2.05, 3.622, 20.565], [-4.192, 4.814, 17.321], [-2.114, 1.211, 17.334], [4.115, 4.827, 23.82], [-0.047, 4.82, 23.818], [-0.037, 0.014, 20.566], [-2.113, 3.627, 20.562], [2.017, 6.032, 27.048], [-2.146, 6.026, 27.067], [6.206, 6.04, 27.053], [2.037, 8.43, 23.814]]}, "structure_relaxed_in_r2scan": {"lattice_angstrom": [[6.256, 3.612, 0.0], [-6.256, 3.612, 0.0], [-4.232, 2.978, 42.338]], "species": ["S", "S", "S", "Yb", "Yb", "Yb", "S", "S", "Cd", "Yb", "Cd", "S", "S", "S", "Cd", "Cd", "Cd", "Cd", "S", "S", "S", "Cd", "Cd", "Cd", "S", "S", "S", "Cd", "Cd", "Cd", "S", "S", "S", "Cd", "Cd", "Cd", "S", "S", "S", "Cd", "Cd", "Cd", "S", "S", "S", "Cd", "Cd", "Cd", "S", "S", "Yb", "Yb", "Yb", "S", "S", "S", "Yb", "Yb", "Yb", "Yb", "Yb", "Yb", "Yb", "Yb", "Yb", "Yb", "Yb", "Yb"], "cartesian_positions_angstrom": [[-2.08, 5.489, -14.214], [2.099, 5.414, -14.234], [0.018, 1.882, -14.212], [-4.167, 4.149, -12.744], [-0.152, 4.297, -12.512], [4.345, 4.297, -12.521], [-2.223, 3.063, -11.213], [0.144, 6.671, -11.208], [2.115, 2.955, -10.634], [-4.17, 2.602, -9.263], [4.39, 2.541, -8.958], [2.091, 1.404, -8.123], [0.051, 4.871, -8.018], [4.148, 4.897, -8.023], [-0.226, 2.556, -9.093], [-4.17, 4.816, -5.5], [-2.085, 1.204, -5.5], [0.0, 4.816, -5.5], [-2.085, 3.612, -4.666], [0.0, 0.0, -4.666], [2.085, 3.612, -4.666], [-2.085, 3.612, -2.112], [0.0, 0.0, -2.112], [2.085, 3.612, -2.112], [-4.17, 4.816, -1.277], [-2.085, 1.204, -1.277], [0.0, 4.816, -1.277], [-4.17, 4.816, 1.277], [-2.085, 1.204, 1.277], [0.0, 4.816, 1.277], [-2.085, 3.612, 2.112], [0.0, 0.0, 2.112], [2.085, 3.612, 2.112], [-2.085, 3.612, 4.666], [0.0, 0.0, 4.666], [2.085, 3.612, 4.666], [-4.17, 4.816, 5.5], [-2.085, 1.204, 5.5], [0.0, 4.816, 5.5], [-4.183, 4.792, 8.036], [4.195, 4.784, 8.1], [0.002, 4.828, 8.102], [2.088, 3.582, 8.913], [-2.093, 3.6, 8.922], [0.023, 7.22, 9.004], [0.505, 0.257, 11.583], [2.404, 3.044, 11.406], [-2.408, 4.154, 11.411], [0.159, 4.526, 12.438], [4.014, 5.021, 12.448], [-0.115, 2.349, 13.96], [-1.828, 6.137, 13.863], [2.002, 5.894, 13.955], [2.115, 3.535, 15.555], [0.017, -0.016, 15.661], [-2.105, 3.633, 15.542], [0.014, 4.752, 17.139], [2.079, 3.599, 20.315], [-4.127, 4.807, 17.106], [-2.118, 1.213, 17.135], [4.127, 4.873, 23.491], [-0.047, 4.901, 23.487], [-0.02, 0.002, 20.282], [-2.109, 3.603, 20.308], [2.032, 6.034, 26.58], [-2.134, 6.044, 26.625], [6.21, 6.036, 26.577], [2.049, 8.492, 23.491]]}}], "notes_on_the_results": {"notes": ["in cell 1 the two interfaces together are rich in the semiconductor's anions, as the search could choose among a face's endings and add atoms; a real contact with fewer to draw on could have another barrier", "Yb's 4f shell is in the valence; the metal's lattice, and so the strain energy that the interface energy rests on, depends on how that shell is treated", "a thin film of so reactive a metal may not keep the strain whose energy is taken out of the interface energy, and that strain energy is worth about 0.01 J/m², or under 1% of the interface energy", "at electron barriers under 0.18 eV the Fermi level is inside r²SCAN's own conduction band, whose electrons may hold the barrier up", "in its cell the two crystals have mixed, so the interface isn't abrupt: the barrier there is that of the mixed layer found, and not of the contact's own crystal and face, and the interface energy includes the heat of that reaction, as far as this thin cell and short search let it go", "the search could add or remove atoms at the chemical potentials given, as if from a reservoir, and the interface energy includes what that gained; had the two crystals been their only source, with pure elements left over, the same cells would give −4.05 J/m², or less if those elements reacted in turn", "in cell 1 the thin contact has sheared, changed its structure or lost its order, as most atoms in its middle have left its crystal's sites, and the interface energy includes what that gained", "the learned potential has this contact's own cell up to 9% from r²SCAN's, so its choice of cells is less sure", "the calculated gap is 0.2 to 0.4 eV narrower than the measured one"]}, "run_times": ["structure search with the learned potential PET-MAD, 4 runs (68 to 147 atoms): 348 to 645 s each on 16 vCPUs (AMD EPYC, Intel Xeon).", "r²SCAN relaxation in our DFT code (68 atoms): 583 s on 16 vCPUs (AMD EPYC).", "r²SCAN single point in our DFT code (68 atoms): 594 s on 16 vCPUs (AMD EPYC).", "r²SCAN relaxation of the bulk contact, strained and unstrained, in our DFT code (1 atoms): 23 s on 4 vCPUs (AMD EPYC)."]}